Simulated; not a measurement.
{"material": "amorphous SiO₂/largely crystalline HfO₂ with an oxide layer of 75% In and 25% Mg", "family": "dipole layers between amorphous silica and largely crystalline hafnia", "design": {"dopant": "Mg", "codopant": "In", "share": 75}, "added_cations_1e14_per_cm2": {"In": 5.44, "Mg": 1.81}, "method": "Learned potentials made this structure. NEP89 quenched the two films, and PET-MAD relaxed them, and then, with every mass set to 25 u, melted the middle of the stack at 5000 K, held it at 3200 K for 4.5 ps, cooled it to 1400 K in 9 ps and then to 100 K, and relaxed it. r²SCAN at 500 eV (PAW, Γ point, dipole correction) then relaxed it for up to 12 steps, towards 0.12 eV/Å. Atoms tagged 0 stayed where the potentials put them, and those tagged 2 moved as one body. The undoped stacks' and crystalline oxides' values were calculated beforehand in the DFT code, with the same PAW files. A threshold shift is the vacuum step of a blank, which is the same stack with a layer of HfO₂, less this stack's.", "check_against_measurements": "This method missed its check: for six elements, differences between mean shifts were 0.32 V off, where 0.25 was allowed and predicting no change gives 0.44. That supports a large change's direction, and not its size. The other quantities are unchecked. No measured shift was compared for In.", "limits": "There is no silicon channel, gate metal or fixed charge, and the layer was put at the interface by hand. The potentials have no explicit long-range electrostatics. PET-MAD's energies favour large dipoles more than r²SCAN's do, so it probably exaggerates differences between layers. The slab's free faces can set its gap. The melt's height is fixed by an assumed volume for each oxide, which the added thickness mostly repeats.", "note": "This is one small glass. Its step scatters from glass to glass by 0.6 to 1.2 V, depending on the layer, so only the mean of many is a prediction. A state's shares are as the DFT code divides it among the atoms, and another division would give other shares.", "zero_of_the_shifts": "The blank only adds HfO₂ to HfO₂, which should shift nothing, yet its vacuum step lies 0.26 ± 0.05 V from that of the stack with no layer, for an unknown cause. So the zero of these shifts is unsure by about that much, and those from the blank were mostly more negative than the measured ones.", "threshold_shift_of_all_cells_V": {"mean": -0.276, "standard_error": 0.065, "cells": 128, "mean_from_the_stack_with_no_layer": -0.012}, "r2SCAN": {"vacuum_step_hafnia_less_silica_eV": -1.187, "slab_gap_eV": 3.097, "highest_filled_state_shares": {"O": 0.94, "Si": 0.0, "Hf": 0.06, "In": 0.0, "Mg": 0.0}, "lowest_empty_state_shares": {"O": 0.56, "Si": 0.04, "Hf": 0.03, "In": 0.36, "Mg": 0.02}, "threshold_shift_V": -0.152, "largest_force_left_eV_per_angstrom": 0.099, "dopants": {"In": {"effective_coordination_number": 4.14, "oxygen_bond_angstrom": 2.079, "share_of_its_oxygens_on_Si": 0.45, "share_of_its_oxygens_on_Hf": 0.45}, "Mg": {"effective_coordination_number": 4.65, "oxygen_bond_angstrom": 2.064, "share_of_its_oxygens_on_Si": 0.3, "share_of_its_oxygens_on_Hf": 0.6}}, "Si_O_Si_bridges": 41, "oxygens_on_one_Si": 14, "O_O_bonds": 0}, "structure_from_the_learned_potentials": {"cell_angstrom": [10.5, 10.5, 29.0], "elements": "O Si O O O O Si O O O Si O O O Si O O Si O Si O Si O O O Si O Si Si O Si Si O O O O Si O O O O O Si O O O O O Si Si Si Si O O O O O O O O Si O O Si Si Si O O Si O Si O Hf O O O Hf Hf Hf O O O Hf Hf O O O Hf Hf O O Hf O O O O Hf O O Hf Hf Hf O O O O O O Hf O Hf O O O O O Hf O Hf Hf O Hf O Hf O O O O O O Hf O Hf O O O O O Hf Hf O O O O O In O Mg In O O In Mg In O O In In O O O O O", "tags": "1010111101100101101110101000101111011100001000010010101001000001011011002222222111221221121211111221122211222111212121212121212122112212121112111111111111111111111", "positions_angstrom": [[5.025, 0.774, 13.049], [9.276, 6.598, 8.887], [0.7, 0.055, 10.211], [2.996, 5.014, 5.17], [7.072, 1.561, 11.453], [10.266, 8.525, 11.469], [10.074, 4.734, 12.46], [7.714, 10.467, 14.548], [1.563, 6.036, 6.901], [8.734, 6.583, 10.445], [9.972, 10.113, 11.186], [9.256, 2.443, 7.455], [2.486, 1.594, 8.895], [7.165, 0.022, 17.686], [8.118, 1.306, 7.344], [8.547, 10.179, 10.37], [3.962, 5.171, 12.456], [5.619, 5.34, 8.441], [3.195, 0.4, 11.157], [1.962, 1.066, 10.322], [6.561, 2.754, 13.587], [3.418, 9.474, 7.424], [2.937, 3.946, 14.732], [8.483, 7.932, 8.369], [4.145, 8.417, 11.319], [4.455, 5.193, 5.873], [5.246, 6.572, 5.511], [1.819, 4.564, 6.238], [4.237, 9.811, 10.504], [4.248, 5.209, 7.531], [2.744, 2.981, 16.029], [1.345, 3.805, 10.217], [8.903, 3.7, 12.182], [0.568, 4.86, 11.166], [0.328, 7.123, 8.834], [8.031, 8.335, 12.691], [8.055, 8.864, 14.252], [2.887, 4.33, 10.125], [0.644, 3.569, 8.742], [4.739, 2.2, 7.587], [10.146, 8.079, 6.46], [4.772, 8.794, 6.849], [9.112, 7.435, 11.809], [6.522, 4.073, 7.922], [7.016, 1.912, 6.31], [3.622, 9.763, 9.027], [6.17, 6.789, 7.969], [5.803, 10.199, 10.303], [5.922, 2.996, 6.831], [5.887, 7.631, 6.596], [7.186, 0.52, 10.177], [8.675, 8.676, 6.943], [6.283, 4.297, 18.068], [8.685, 10.321, 6.992], [1.39, 2.405, 11.043], [0.257, 4.085, 6.135], [2.465, 3.141, 6.759], [0.283, 4.316, 13.868], [2.119, 8.528, 7.278], [7.323, 1.287, 8.758], [10.026, 3.853, 7.588], [3.101, 0.407, 6.691], [5.366, 3.873, 5.571], [4.238, 4.44, 11.02], [0.922, 7.451, 7.34], [5.749, 2.034, 12.357], [4.839, 2.977, 11.418], [9.201, 5.213, 7.988], [3.722, 5.229, 14.108], [5.29, 5.221, 10.031], [3.167, 1.871, 7.439], [7.318, 8.254, 6.106], [9.744, 2.402, 22.3], [8.389, 9.405, 23.761], [3.138, 5.901, 23.77], [8.388, 5.901, 23.762], [9.756, 5.9, 22.293], [7.087, 4.149, 23.399], [9.756, 9.402, 22.292], [1.237, 4.22, 19.022], [6.944, 9.295, 19.786], [4.401, 9.402, 20.092], [1.842, 7.651, 23.4], [7.094, 7.652, 23.392], [9.393, 7.667, 18.087], [8.33, 0.665, 21.81], [5.939, 2.403, 23.828], [0.327, 2.579, 18.524], [5.507, 6.045, 18.616], [3.08, 4.144, 21.819], [8.913, 2.489, 15.24], [1.834, 0.653, 23.407], [9.265, 4.059, 17.96], [4.318, 7.669, 18.099], [1.682, 1.182, 18.612], [1.96, 9.121, 14.199], [5.569, 9.364, 18.101], [0.686, 2.402, 23.83], [5.609, 4.149, 22.015], [5.216, 2.5, 18.28], [0.217, 5.787, 18.463], [4.504, 5.902, 22.298], [0.36, 4.149, 22.017], [5.948, 5.907, 23.82], [9.443, 8.348, 15.037], [9.516, 2.457, 20.124], [3.093, 7.654, 21.816], [5.608, 0.656, 22.016], [4.492, 2.403, 22.307], [1.899, 9.447, 19.889], [3.162, 0.588, 19.766], [4.281, 2.317, 20.087], [5.95, 9.4, 23.822], [7.04, 7.982, 15.16], [5.619, 7.653, 22.004], [1.27, 9.053, 16.768], [7.087, 0.654, 23.399], [9.55, 0.815, 17.996], [4.504, 9.403, 22.3], [8.143, 7.673, 19.709], [3.13, 2.404, 23.788], [3.081, 7.76, 19.749], [8.331, 4.142, 21.811], [8.026, 4.062, 19.641], [0.697, 5.905, 23.824], [4.455, 0.589, 18.159], [3.138, 9.404, 23.772], [7.015, 2.269, 19.46], [0.36, 0.656, 22.016], [3.079, 0.665, 21.821], [8.384, 7.075, 16.325], [4.257, 6.037, 20.133], [1.836, 4.149, 23.406], [8.381, 2.403, 23.779], [1.534, 7.107, 18.807], [0.371, 7.652, 22.007], [7.003, 5.912, 19.949], [8.344, 7.654, 21.806], [8.132, 0.518, 19.52], [10.004, 4.144, 15.618], [9.474, 9.42, 20.109], [0.696, 9.399, 23.823], [2.774, 6.556, 14.268], [6.884, 7.419, 17.86], [9.636, 6.282, 12.813], [0.363, 9.493, 18.502], [5.128, 5.341, 14.888], [8.238, 1.012, 16.375], [8.648, 1.938, 13.182], [1.116, 3.076, 16.471], [9.861, 0.458, 12.536], [6.531, 3.95, 15.334], [0.884, 7.761, 15.284], [5.563, 0.676, 15.004], [4.812, 9.589, 16.076], [3.713, 3.407, 17.267], [2.764, 10.049, 15.877], [3.113, 8.107, 12.954], [3.199, 1.502, 15.53], [0.006, 6.074, 16.353], [8.149, 5.193, 15.638], [6.254, 2.141, 16.351], [9.499, 5.857, 20.097]]}, "structure_after_r2SCAN": {"cell_angstrom": [10.5, 10.5, 29.0], "elements": "O Si O O O O Si O O O Si O O O Si O O Si O Si O Si O O O Si O Si Si O Si Si O O O O Si O O O O O Si O O O O O Si Si Si Si O O O O O O O O Si O O Si Si Si O O Si O Si O Hf O O O Hf Hf Hf O O O Hf Hf O O O Hf Hf O O Hf O O O O Hf O O Hf Hf Hf O O O O O O Hf O Hf O O O O O Hf O Hf Hf O Hf O Hf O O O O O O Hf O Hf O O O O O Hf Hf O O O O O In O Mg In O O In Mg In O O In In O O O O O", "tags": "1010111101100101101110101000101111011100001000010010101001000001011011002222222111221221121211111221122211222111212121212121212122112212121112111111111111111111111", "positions_angstrom": [[5.088, 0.749, 12.882], [9.276, 6.598, 8.887], [0.716, 0.042, 10.149], [2.996, 5.014, 5.17], [7.115, 1.561, 11.372], [10.292, 8.482, 11.388], [10.114, 4.714, 12.328], [7.692, 10.344, 14.358], [1.563, 6.036, 6.901], [8.728, 6.52, 10.419], [9.997, 10.069, 11.116], [9.256, 2.443, 7.455], [2.486, 1.594, 8.895], [7.228, -0.248, 17.386], [8.118, 1.306, 7.344], [8.566, 10.141, 10.31], [4.035, 5.194, 12.405], [5.619, 5.34, 8.441], [3.193, 0.364, 11.153], [1.973, 1.047, 10.317], [6.588, 2.823, 13.441], [3.418, 9.474, 7.424], [2.976, 3.765, 14.497], [8.483, 7.932, 8.369], [4.224, 8.369, 11.253], [4.455, 5.193, 5.873], [5.246, 6.572, 5.511], [1.819, 4.564, 6.238], [4.256, 9.795, 10.496], [4.248, 5.209, 7.531], [2.783, 2.768, 15.77], [1.393, 3.789, 10.18], [8.93, 3.719, 11.966], [0.64, 4.9, 11.078], [0.328, 7.123, 8.834], [8.014, 8.254, 12.541], [8.053, 8.764, 14.097], [2.93, 4.318, 10.081], [0.644, 3.569, 8.742], [4.739, 2.2, 7.587], [10.146, 8.079, 6.46], [4.772, 8.794, 6.849], [9.15, 7.39, 11.741], [6.522, 4.073, 7.922], [7.016, 1.912, 6.31], [3.622, 9.763, 9.027], [6.17, 6.789, 7.969], [5.821, 10.172, 10.266], [5.922, 2.996, 6.831], [5.887, 7.631, 6.596], [7.205, 0.477, 10.143], [8.675, 8.676, 6.943], [6.329, 4.069, 17.636], [8.685, 10.321, 6.992], [1.415, 2.402, 11.031], [0.257, 4.085, 6.135], [2.465, 3.141, 6.759], [0.316, 4.176, 13.686], [2.119, 8.528, 7.278], [7.323, 1.287, 8.758], [10.026, 3.853, 7.588], [3.101, 0.407, 6.691], [5.366, 3.873, 5.571], [4.276, 4.431, 10.975], [0.922, 7.451, 7.34], [5.787, 2.048, 12.266], [4.85, 2.957, 11.321], [9.201, 5.213, 7.988], [3.736, 5.126, 14.06], [5.321, 5.252, 10.028], [3.167, 1.871, 7.439], [7.318, 8.254, 6.106], [9.824, 2.155, 21.982], [8.469, 9.159, 23.443], [3.218, 5.655, 23.453], [8.469, 5.655, 23.444], [9.837, 5.654, 21.976], [7.168, 3.903, 23.082], [9.837, 9.156, 21.974], [1.298, 3.997, 18.728], [7.003, 9.067, 19.503], [4.475, 9.158, 19.762], [1.922, 7.405, 23.082], [7.174, 7.406, 23.074], [9.436, 7.44, 17.831], [8.41, 0.419, 21.492], [6.019, 2.157, 23.51], [0.407, 2.35, 18.226], [5.543, 5.802, 18.25], [3.161, 3.898, 21.501], [8.933, 2.336, 15.037], [1.914, 0.407, 23.09], [9.346, 3.828, 17.658], [4.362, 7.429, 17.776], [1.753, 0.943, 18.305], [1.904, 8.951, 13.891], [5.615, 9.116, 17.779], [0.767, 2.155, 23.512], [5.69, 3.903, 21.698], [5.268, 2.264, 17.997], [0.284, 5.57, 18.184], [4.585, 5.656, 21.98], [0.441, 3.903, 21.699], [6.029, 5.66, 23.502], [9.453, 8.246, 14.844], [9.595, 2.237, 19.825], [3.173, 7.408, 21.498], [5.688, 0.409, 21.698], [4.572, 2.157, 21.989], [1.975, 9.204, 19.578], [3.236, 0.336, 19.456], [4.352, 2.066, 19.793], [6.03, 9.154, 23.504], [7.049, 7.847, 14.98], [5.7, 7.407, 21.686], [1.31, 8.812, 16.495], [7.167, 0.408, 23.081], [9.595, 0.615, 17.709], [4.584, 9.157, 21.982], [8.168, 7.431, 19.421], [3.21, 2.158, 23.47], [3.156, 7.515, 19.439], [8.411, 3.896, 21.494], [8.127, 3.828, 19.356], [0.777, 5.659, 23.506], [4.532, 0.364, 17.85], [3.218, 9.158, 23.454], [7.087, 2.062, 19.138], [0.441, 0.41, 21.699], [3.16, 0.419, 21.503], [8.428, 6.906, 16.075], [4.35, 5.798, 19.806], [1.916, 3.902, 23.089], [8.461, 2.157, 23.461], [1.601, 6.873, 18.52], [0.451, 7.406, 21.689], [7.056, 5.631, 19.589], [8.424, 7.408, 21.488], [8.18, 0.278, 19.222], [10.022, 3.964, 15.428], [9.534, 9.194, 19.808], [0.777, 9.153, 23.505], [2.737, 6.418, 14.212], [6.925, 7.206, 17.588], [9.73, 6.262, 12.752], [0.414, 9.286, 18.216], [5.08, 5.241, 14.939], [8.262, 0.823, 16.109], [8.679, 1.958, 12.978], [1.161, 2.849, 16.195], [9.881, 0.426, 12.455], [6.513, 3.816, 15.291], [0.9, 7.535, 15.014], [5.562, 0.45, 14.813], [4.759, 9.339, 15.783], [3.757, 3.184, 17.003], [2.72, 9.872, 15.563], [3.134, 7.867, 12.792], [3.25, 1.303, 15.25], [0.044, 5.898, 16.093], [8.182, 5.038, 15.394], [6.298, 1.889, 16.122], [9.559, 5.617, 19.803]]}, "run_times": ["melt and quench of 2 cells with the learned potential PET-MAD, 64 runs (163 atoms): 2,043 to 5,865 s each on 4 vCPUs (AMD EPYC, Intel Xeon).", "r²SCAN relaxation, 128 runs (163 atoms): 87 to 713 s each on 16 vCPUs (AMD EPYC, Intel Xeon).", "HSE06 single point, 4 runs (163 atoms): 634 to 851 s each on 16 vCPUs (AMD EPYC, Intel Xeon)."]}